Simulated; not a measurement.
{"formula": "LaSi2", "space_group": "I4_1/amd", "property": "relaxed structure and ground state", "method": {"name": "LDA", "program": "dft", "in_general": "The crystal is relaxed with density functional theory in a plane-wave PAW code, using LDA, the local density approximation, with spin. DFT starts from a learned potential's guess (PET-MAD or PET-OMat) where that lies near the starting structure, and from the starting structure too where the guess goes far. A few collinear magnetic orders are tried wherever a moment survives, and the relaxation keeps the starting symmetry unless such an order lowers it. All this is at 0 K, for perfectly ordered crystals, without zero-point energy, spin–orbit coupling, a Hubbard U or long-range dispersion forces.", "caveats": ["Its PAW files were made for PBE, and in tests two programs' LDA formation energies typically differed by 0.01 eV per atom, and by 0.02 in oxides."]}, "values": {"volume_Å3_per_atom": 20.58, "density_g_per_cm3": 5.25, "formation_energy_eV_per_atom": -0.717, "band_gap_eV": 0.0, "magnetic_order": "none"}, "structure": {"origin_choice": 2, "cell": {"a": 4.237, "c": 13.761}, "sites": [["La", "4a", 0, 0.75, 0.125], ["Si", "8e", 0, 0.25, 0.2903]], "relaxed_in": "LDA", "starting_structure": "a calculated one from the Materials Project", "before_relaxation": {"space_group": "I4_1/amd", "origin_choice": 2, "cell": {"a": 4.388, "c": 13.61}, "sites": [["La", "4a", 0, 0.75, 0.125], ["Si", "8e", 0, 0.25, 0.2892]]}}, "notes_on_the_results": {"notes": ["Relaxed LaSi₂: space group I4_1/amd, 6 atoms in the primitive cell, 20.58 Å³ per atom, 5.25 g/cm³", "Neighbours: La has 12 Si (4 at 3.11 and 8 at 3.21 Å). Si has 3 Si (1 at 2.33 and 2 at 2.39 Å) and 6 La (2 at 3.11 and 4 at 3.21 Å).", "Formation energy: −0.717 eV per atom, from double hcp La (space group P6_3/mmc) and Si (space group Fd-3m).", "Magnetism: no moments. No lower state came from starting with parallel or opposed spins.", "Band gap (LDA): none, so it is a metal. The density of states at the Fermi level, averaged over about 0.1 eV, is 0.55 per eV per atom."]}, "run_times": {"this_calculation": ["LDA single point, 11 runs: from 3 s (6 atoms, 72 k-points, spin-polarised) to 25 s (12 atoms, 144 k-points, spin-polarised, light settings) on 4 vCPUs, summing to 1.7 min.", "LDA relaxation, 2 runs (6 atoms, 4 steps): 8 s (800 k-points) and 14 s (400 k-points) on 4 vCPUs.", "LDA single point with band energies (6 atoms, 400 k-points, bands at 172 k-points): 8 s on 4 vCPUs (AMD EPYC).", "Together these used 8.9 vCPU-minutes."]}}